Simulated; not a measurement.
{"formula": "C11H14ClNO3S", "space_group": "P-1", "property": "effective masses", "method": {"name": "r²SCAN+rVV10 without spin–orbit coupling or phonons, as the bare bands' conductivity masses, averaged over each edge's carriers at 300 K", "program": "The DFT code and BoltzTraP2 26.3.1"}, "notes": ["A carrier's mass is the harmonic mean over directions.", "The distance to the next band is the least at one k-point, among the states within 0.1 eV of the edge.", "A density-of-states mass gives the effective density of states at 300 K, and can lie under the conductivity mass where a band isn't parabolic.", "Coordinates of k are in the reciprocal axes of the conventional cell.", "The remaining notes are on the crystal's structure and ground state.", "In a crystal of molecules, the gap in r²SCAN+rVV10 was typically 35 to 45% narrower than by G₀W₀ in our tests."], "values": {"electron_mass_mₑ": 8.2, "electron_masses_by_direction_mₑ": {"at 29° from [110]": 4.6, "at 4° from [1−10]": 7.8, "at 2° from the normal to the ab plane": 47}, "electron_density_of_states_mass_mₑ": 5.5, "effective_density_of_conduction_states_at_300_K_per_cm3": 3.2e+20, "conduction_bottom_at": "zone-boundary point k = (0.5, 0, 0.5)", "distance_to_the_next_conduction_band_eV": 0.16, "hole_mass_mₑ": 9.7, "hole_masses_by_direction_mₑ": {"at 13° from [01−1]": 4.0, "at 11° from a": 26, "at 4° from [1−1−1]": 40}, "hole_density_of_states_mass_mₑ": 8.7, "effective_density_of_valence_states_at_300_K_per_cm3": 6.5e+20, "valence_top_at": "zone-boundary point k = (0.5, 0, 0.5)", "distance_to_the_next_valence_band_eV": 0.0}, "structure": {"cell": {"a": 5.782, "b": 10.613, "c": 10.796, "alpha": 67.03, "beta": 80.3, "gamma": 87.93}, "sites": [["C", "2i", 0.0073, 0.0891, 0.2903], ["C", "2i", 0.0073, 0.7059, 0.6668], ["C", "2i", 0.0983, 0.788, 0.7212], ["C", "2i", 0.1397, 0.6793, 0.0947], ["C", "2i", 0.1891, 0.2525, 0.3959], ["C", "2i", 0.2049, 0.0471, 0.352], ["C", "2i", 0.2973, 0.131, 0.4043], ["C", "2i", 0.3924, 0.6858, 0.1196], ["C", "2i", 0.438, 0.2828, 0.0139], ["C", "2i", 0.4189, 0.7964, 0.1749], ["C", "2i", 0.4442, 0.5459, 0.2226], ["H", "2i", 0.0098, 0.66, 0.1865], ["H", "2i", 0.0924, 0.6114, 0.6734], ["H", "2i", 0.1039, 0.778, 0.0179], ["H", "2i", 0.1181, 0.6001, 0.056], ["H", "2i", 0.1884, 0.5722, 0.3743], ["H", "2i", 0.2504, 0.7561, 0.7708], ["H", "2i", 0.2842, 0.9509, 0.3594], ["H", "2i", 0.2565, 0.2799, 0.9996], ["H", "2i", 0.2921, 0.782, 0.2668], ["H", "2i", 0.3903, 0.8964, 0.0974], ["H", "2i", 0.4527, 0.1036, 0.4515], ["H", "2i", 0.4052, 0.203, 0.8009], ["H", "2i", 0.4767, 0.1826, 0.0872], ["H", "2i", 0.4558, 0.3589, 0.0567], ["O", "2i", 0.1181, 0.3619, 0.5787], ["O", "2i", 0.4184, 0.5332, 0.8036], ["O", "2i", 0.5234, 0.3068, 0.5028], ["N", "2i", 0.3137, 0.5103, 0.3526], ["S", "2i", 0.2966, 0.3532, 0.4715], ["Cl", "2i", 0.1145, 0.0153, 0.7733]], "relaxed_in": "r²SCAN+rVV10", "starting_structure": "a measured one from the Crystallography Open Database"}, "ground_state": {"method": "r²SCAN+rVV10", "program": "dft", "energy_above_hull_meV_per_atom": 219, "magnetic_order": "none"}, "notes_on_the_results": {"notes": ["The remaining notes are on the crystal's structure and ground state.", "Its volume ends 8% smaller than in the measured structure from which it began. The calculation leaves out thermal and zero-point expansion."], "on_the_method": {"known_error": "We have no test on crystals of molecules or on bands as narrow as its electrons' and holes', whose masses depend strongly on the functional, and whose real carriers often hop as small polarons."}}, "run_times": {"this_property": ["r²SCAN+rVV10 single point with band energies, 4 runs (62 atoms, 16 k-points): from 29 s (bands at 52 k-points) to 1.7 min (bands at 320 k-points) on 16 vCPUs, summing to 4.2 min.", "BoltzTraP2, band interpolation and Boltzmann transport (62 atoms, 7 bands, 310 irreducible k-points): 3 s on 4 vCPUs (AMD EPYC).", "Together these used 67 vCPU-minutes."]}}